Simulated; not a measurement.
{"material": "Si₀.₈₁₂₅Ge₀.₁₈₇₅/Si₀.₅₆₂₅Ge₀.₄₃₇₅ on Si(110)", "family": "junctions of silicon, germanium and tin", "design": {"substrate": "Si", "face": "110", "first": "Si0.8125Ge0.1875", "second": "Si0.5625Ge0.4375"}, "junction": "Si₀.₈₁₂₅Ge₀.₁₈₇₅/Si₀.₅₆₂₅Ge₀.₄₃₇₅ on Si(110)", "substrate": "Si", "face": "110", "method": "VASP. Each layer is strained to the substrate's lattice and relaxed in r²SCAN+rVV10. Its band edges are HSE06's, plus the shift that spin–orbit coupling gives the valence edge in r²SCAN. A superlattice of the two, relaxed in r²SCAN, lines them up. An alloy's conduction edge is the centre of its lowest unfolded valley. Its valence edge comes from the centre of its cell's three top levels, split again by the standard three-band formula, with its parents' calculated splitting under this strain and the cell's own strength of spin–orbit coupling.", "check_against_measurements": {"summary": "Against 19 measured junctions on (001), the barrier for holes missed by 0.10 eV on average, which passed narrowly. Most were measured by only one laboratory each, 17 have pure silicon as one side, and only three differ in tin, by up to 10%. The four barriers for electrons all join silicon to alloys with at most 35% germanium, so those in germanium-rich or tin alloys are unchecked, as are junctions of germanium with its tin alloys, the (110) face and the gaps.", "properties": {"barrier for holes": {"bar": "met", "least_change_taken_as_resolved": "0.2 eV"}, "barrier for electrons": {"bar": "missed, with only four measured junctions against the six needed, though those were 0.05 eV off on average", "least_change_taken_as_resolved": "0.2 eV"}}}, "limits": "The atoms are at rest and the interfaces abrupt. Each layer is taken as coherent and uniform, whether or not it could be grown so. This method's gaps are mostly too small, by up to about 0.3 eV in cubic III–V compounds, 0.5 in cubic II–VI ones and 0.9 in ZnO, so it can close a narrow gap that is really open. Against the centre of the top levels in cells of 256 atoms, in r²SCAN without spin–orbit coupling, an alloy's valence edge was mostly within 0.04 eV, but up to 0.12 too low in alloys of very unlike anions, whose highest, partly localised level lay up to 0.18 above it. The small cell also mixes the valleys, so the conduction edge can lie 0.3 eV above the cell's lowest level, and is then uncertain by about 0.1.", "definition": "A barrier is the step in energy that a carrier meets in passing from the first layer into the second, as the mean of the superlattice's two interfaces. For electrons it is the second layer's conduction edge less the first's, and for holes the first layer's valence edge less the second's.", "barriers_eV": {"HSE06": {"electrons": 0.06, "holes": -0.251}, "HSE06 with spin–orbit coupling": {"electrons": 0.06, "holes": -0.264}}, "alignment_as_calculated": "of type II, with electrons in the first layer and holes in the second, whose edges lie 0.69 eV apart, though its smaller barrier is near enough to zero for the method's error to change the type", "first_layer": {"material": "Si0.8125Ge0.1875", "cell": "one special quasirandom structure of 32 atoms", "unstrained_a_by_Vegards_law_A": 5.473, "mean_strain_in_plane_percent": -0.75, "strain_along_growth_axis_percent": 0.2, "mean_tensile_stress_in_plane_GPa": -1.4, "mean_bond_lengths_A": {"Ge–Ge": 2.422, "Si–Ge": 2.379, "Si–Si": 2.348}, "band_gap_eV": {"HSE06": 0.981, "HSE06 with spin–orbit coupling": 0.955}, "HSE06_valleys_above_conduction_edge_eV": {"Δ": [0.07, 0.07, 0.0], "X": [0.16, 0.16, 0.08], "L": [1.02, 1.01, 0.9, 0.91], "Γ": [2.13]}, "splitting_of_top_two_valence_bands_from_its_parents_under_this_strain_eV": 0.047, "small_cells_own_highest_level_above_the_valence_edge_eV": -0.005, "structure_before_relaxing": {"cell_A": [[7.682, 0.0, 0.0], [0.0, 10.864, 0.0], [0.0, 0.0, 7.775]], "symbols": ["Si", "Si", "Si", "Si", "Si", "Ge", "Ge", "Si", "Si", "Si", "Ge", "Si", "Si", "Si", "Si", "Ge", "Si", "Ge", "Si", "Si", "Si", "Si", "Si", "Si", "Si", "Si", "Si", "Si", "Si", "Si", "Si", "Ge"], "positions_A": [[0.0, 0.0, 0.972], [0.0, 1.358, 2.916], [1.92, 2.716, 2.916], [1.92, 4.074, 0.972], [0.0, 0.0, 4.859], [0.0, 1.358, 6.803], [1.92, 2.716, 6.803], [1.92, 4.074, 4.859], [0.0, 5.432, 0.972], [0.0, 6.79, 2.916], [1.92, 8.148, 2.916], [1.92, 9.506, 0.972], [0.0, 5.432, 4.859], [0.0, 6.79, 6.803], [1.92, 8.148, 6.803], [1.92, 9.506, 4.859], [3.841, 0.0, 0.972], [3.841, 1.358, 2.916], [5.762, 2.716, 2.916], [5.762, 4.074, 0.972], [3.841, 0.0, 4.859], [3.841, 1.358, 6.803], [5.762, 2.716, 6.803], [5.762, 4.074, 4.859], [3.841, 5.432, 0.972], [3.841, 6.79, 2.916], [5.762, 8.148, 2.916], [5.762, 9.506, 0.972], [3.841, 5.432, 4.859], [3.841, 6.79, 6.803], [5.762, 8.148, 6.803], [5.762, 9.506, 4.859]]}, "structure_after_relaxing": {"cell_A": [[7.682, 0.0, 0.0], [0.0, 10.864, 0.0], [0.0, 0.0, 7.756]], "symbols": ["Si", "Si", "Si", "Si", "Si", "Ge", "Ge", "Si", "Si", "Si", "Ge", "Si", "Si", "Si", "Si", "Ge", "Si", "Ge", "Si", "Si", "Si", "Si", "Si", "Si", "Si", "Si", "Si", "Si", "Si", "Si", "Si", "Ge"], "positions_A": [[-0.006, -0.017, 0.993], [-0.001, 1.366, 2.901], [1.898, 2.744, 2.905], [1.92, 4.099, 0.994], [-0.007, 0.023, 4.823], [-0.029, 1.348, 6.792], [1.945, 2.745, 6.789], [1.92, 4.101, 4.823], [-0.007, 5.43, 0.967], [-0.027, 6.763, 2.902], [1.925, 8.128, 2.883], [1.921, 9.512, 0.945], [-0.008, 5.441, 4.851], [-0.0, 6.777, 6.794], [1.917, 8.128, 6.811], [1.921, 9.514, 4.874], [3.849, -0.016, 0.946], [3.841, 1.364, 2.901], [5.784, 2.743, 2.905], [5.761, 4.074, 0.967], [3.85, 0.023, 4.87], [3.869, 1.351, 6.792], [5.739, 2.744, 6.79], [5.761, 4.076, 4.85], [3.847, 5.43, 0.974], [3.868, 6.762, 2.902], [5.758, 8.127, 2.884], [5.762, 9.486, 0.972], [3.848, 5.441, 4.844], [3.841, 6.777, 6.794], [5.765, 8.127, 6.81], [5.762, 9.486, 4.843]]}}, "second_layer": {"material": "Si0.5625Ge0.4375", "cell": "one special quasirandom structure of 32 atoms", "unstrained_a_by_Vegards_law_A": 5.527, "mean_strain_in_plane_percent": -1.72, "strain_along_growth_axis_percent": 0.63, "mean_tensile_stress_in_plane_GPa": -3.4, "mean_bond_lengths_A": {"Ge–Ge": 2.417, "Si–Ge": 2.374, "Si–Si": 2.339}, "band_gap_eV": {"HSE06": 0.79, "HSE06 with spin–orbit coupling": 0.752}, "HSE06_valleys_above_conduction_edge_eV": {"Δ": [0.18, 0.18, 0.0], "X": [0.3, 0.3, 0.03], "L": [0.94, 0.94, 0.64, 0.63], "Γ": [1.94]}, "splitting_of_top_two_valence_bands_from_its_parents_under_this_strain_eV": 0.087, "small_cells_own_highest_level_above_the_valence_edge_eV": -0.016, "structure_before_relaxing": {"cell_A": [[7.682, 0.0, 0.0], [0.0, 10.864, 0.0], [0.0, 0.0, 7.898]], "symbols": ["Si", "Si", "Ge", "Si", "Si", "Si", "Si", "Si", "Si", "Si", "Ge", "Si", "Si", "Ge", "Si", "Ge", "Ge", "Si", "Si", "Si", "Ge", "Ge", "Si", "Ge", "Ge", "Ge", "Si", "Ge", "Ge", "Ge", "Si", "Ge"], "positions_A": [[0.0, 0.0, 0.987], [0.0, 1.358, 2.962], [1.92, 2.716, 2.962], [1.92, 4.074, 0.987], [0.0, 0.0, 4.936], [0.0, 1.358, 6.911], [1.92, 2.716, 6.911], [1.92, 4.074, 4.936], [0.0, 5.432, 0.987], [0.0, 6.79, 2.962], [1.92, 8.148, 2.962], [1.92, 9.506, 0.987], [0.0, 5.432, 4.936], [0.0, 6.79, 6.911], [1.92, 8.148, 6.911], [1.92, 9.506, 4.936], [3.841, 0.0, 0.987], [3.841, 1.358, 2.962], [5.762, 2.716, 2.962], [5.762, 4.074, 0.987], [3.841, 0.0, 4.936], [3.841, 1.358, 6.911], [5.762, 2.716, 6.911], [5.762, 4.074, 4.936], [3.841, 5.432, 0.987], [3.841, 6.79, 2.962], [5.762, 8.148, 2.962], [5.762, 9.506, 0.987], [3.841, 5.432, 4.936], [3.841, 6.79, 6.911], [5.762, 8.148, 6.911], [5.762, 9.506, 4.936]]}, "structure_after_relaxing": {"cell_A": [[7.682, 0.0, 0.0], [0.0, 10.864, 0.0], [0.0, 0.0, 7.865]], "symbols": ["Si", "Si", "Ge", "Si", "Si", "Si", "Si", "Si", "Si", "Si", "Ge", "Si", "Si", "Ge", "Si", "Ge", "Ge", "Si", "Si", "Si", "Ge", "Ge", "Si", "Ge", "Ge", "Ge", "Si", "Ge", "Ge", "Ge", "Si", "Ge"], "positions_A": [[0.02, 0.034, 0.977], [-0.015, 1.329, 2.942], [1.907, 2.727, 2.95], [1.884, 4.061, 0.966], [-0.008, 0.059, 4.921], [0.002, 1.354, 6.888], [1.876, 2.75, 6.883], [1.884, 4.062, 4.934], [-0.007, 5.415, 1.004], [-0.017, 6.738, 2.944], [1.874, 8.16, 2.919], [1.885, 9.516, 0.964], [0.02, 5.441, 4.896], [0.003, 6.763, 6.89], [1.903, 8.182, 6.91], [1.884, 9.515, 4.935], [3.822, 0.008, 1.004], [3.858, 1.38, 2.941], [5.777, 2.697, 2.921], [5.798, 4.035, 0.986], [3.85, 0.035, 4.893], [3.839, 1.409, 6.889], [5.804, 2.726, 6.91], [5.799, 4.032, 4.912], [3.847, 5.388, 0.976], [3.856, 6.791, 2.943], [5.803, 8.128, 2.949], [5.801, 9.484, 0.987], [3.82, 5.415, 4.925], [3.838, 6.821, 6.891], [5.778, 8.156, 6.883], [5.801, 9.484, 4.913]]}}, "superlattice_before_relaxing": {"cell_A": [[7.682, 0.0, 0.0], [0.0, 10.864, 0.0], [0.0, 0.0, 31.242]], "symbols": ["Si", "Si", "Si", "Si", "Si", "Ge", "Ge", "Si", "Si", "Si", "Ge", "Si", "Si", "Si", "Si", "Ge", "Si", "Ge", "Si", "Si", "Si", "Si", "Si", "Si", "Si", "Si", "Si", "Si", "Si", "Si", "Si", "Ge", "Si", "Si", "Si", "Si", "Si", "Ge", "Ge", "Si", "Si", "Si", "Ge", "Si", "Si", "Si", "Si", "Ge", "Si", "Ge", "Si", "Si", "Si", "Si", "Si", "Si", "Si", "Si", "Si", "Si", "Si", "Si", "Si", "Ge", "Si", "Si", "Ge", "Si", "Si", "Si", "Si", "Si", "Si", "Si", "Ge", "Si", "Si", "Ge", "Si", "Ge", "Ge", "Si", "Si", "Si", "Ge", "Ge", "Si", "Ge", "Ge", "Ge", "Si", "Ge", "Ge", "Ge", "Si", "Ge", "Si", "Si", "Ge", "Si", "Si", "Si", "Si", "Si", "Si", "Si", "Ge", "Si", "Si", "Ge", "Si", "Ge", "Ge", "Si", "Si", "Si", "Ge", "Ge", "Si", "Ge", "Ge", "Ge", "Si", "Ge", "Ge", "Ge", "Si", "Ge"], "positions_A": [[7.676, 10.847, 0.993], [7.681, 1.366, 2.901], [1.898, 2.744, 2.905], [1.92, 4.099, 0.994], [7.675, 0.023, 4.823], [7.653, 1.348, 6.792], [1.945, 2.745, 6.789], [1.92, 4.101, 4.823], [7.675, 5.43, 0.967], [7.655, 6.763, 2.902], [1.925, 8.128, 2.883], [1.921, 9.512, 0.945], [7.674, 5.441, 4.851], [7.682, 6.777, 6.794], [1.917, 8.128, 6.811], [1.921, 9.514, 4.874], [3.849, 10.848, 0.946], [3.841, 1.364, 2.901], [5.784, 2.743, 2.905], [5.761, 4.074, 0.967], [3.85, 0.023, 4.87], [3.869, 1.351, 6.792], [5.739, 2.744, 6.79], [5.761, 4.076, 4.85], [3.847, 5.43, 0.974], [3.868, 6.762, 2.902], [5.758, 8.127, 2.884], [5.762, 9.486, 0.972], [3.848, 5.441, 4.844], [3.841, 6.777, 6.794], [5.765, 8.127, 6.81], [5.762, 9.486, 4.843], [7.676, 10.847, 8.748], [7.681, 1.366, 10.657], [1.898, 2.744, 10.661], [1.92, 4.099, 8.749], [7.675, 0.023, 12.579], [7.653, 1.348, 14.548], [1.945, 2.745, 14.545], [1.92, 4.101, 12.579], [7.675, 5.43, 8.722], [7.655, 6.763, 10.658], [1.925, 8.128, 10.639], [1.921, 9.512, 8.701], [7.674, 5.441, 12.607], [7.682, 6.777, 14.549], [1.917, 8.128, 14.567], [1.921, 9.514, 12.629], [3.849, 10.848, 8.701], [3.841, 1.364, 10.656], [5.784, 2.743, 10.661], [5.761, 4.074, 8.723], [3.85, 0.023, 12.625], [3.869, 1.351, 14.548], [5.739, 2.744, 14.545], [5.761, 4.076, 12.606], [3.847, 5.43, 8.73], [3.868, 6.762, 10.658], [5.758, 8.127, 10.639], [5.762, 9.486, 8.728], [3.848, 5.441, 12.6], [3.841, 6.777, 14.55], [5.765, 8.127, 14.566], [5.762, 9.486, 12.599], [0.02, 0.034, 16.488], [7.667, 1.329, 18.454], [1.907, 2.727, 18.461], [1.884, 4.061, 16.478], [7.674, 0.059, 20.432], [0.002, 1.354, 22.4], [1.876, 2.75, 22.394], [1.884, 4.062, 20.445], [7.675, 5.415, 16.516], [7.665, 6.738, 18.455], [1.874, 8.16, 18.431], [1.885, 9.516, 16.475], [0.02, 5.441, 20.407], [0.003, 6.763, 22.401], [1.903, 8.182, 22.421], [1.884, 9.515, 20.446], [3.822, 0.008, 16.515], [3.858, 1.38, 18.452], [5.777, 2.697, 18.432], [5.798, 4.035, 16.498], [3.85, 0.035, 20.404], [3.839, 1.409, 22.4], [5.804, 2.726, 22.421], [5.799, 4.032, 20.423], [3.847, 5.388, 16.487], [3.856, 6.791, 18.454], [5.803, 8.128, 18.461], [5.801, 9.484, 16.498], [3.82, 5.415, 20.437], [3.838, 6.821, 22.403], [5.778, 8.156, 22.394], [5.801, 9.484, 20.424], [0.02, 0.034, 24.353], [7.667, 1.329, 26.319], [1.907, 2.727, 26.326], [1.884, 4.061, 24.343], [7.674, 0.059, 28.298], [0.002, 1.354, 30.265], [1.876, 2.75, 30.259], [1.884, 4.062, 28.31], [7.675, 5.415, 24.381], [7.665, 6.738, 26.32], [1.874, 8.16, 26.296], [1.885, 9.516, 24.341], [0.02, 5.441, 28.273], [0.003, 6.763, 30.266], [1.903, 8.182, 30.286], [1.884, 9.515, 28.312], [3.822, 0.008, 24.38], [3.858, 1.38, 26.317], [5.777, 2.697, 26.297], [5.798, 4.035, 24.363], [3.85, 0.035, 28.27], [3.839, 1.409, 30.265], [5.804, 2.726, 30.286], [5.799, 4.032, 28.289], [3.847, 5.388, 24.353], [3.856, 6.791, 26.32], [5.803, 8.128, 26.326], [5.801, 9.484, 24.363], [3.82, 5.415, 28.302], [3.838, 6.821, 30.268], [5.778, 8.156, 30.26], [5.801, 9.484, 28.289]]}, "superlattice_after_relaxing": {"cell_A": [[7.682, 0.0, 0.0], [0.0, 10.864, 0.0], [0.0, 0.0, 31.242]], "symbols": ["Si", "Si", "Si", "Si", "Si", "Ge", "Ge", "Si", "Si", "Si", "Ge", "Si", "Si", "Si", "Si", "Ge", "Si", "Ge", "Si", "Si", "Si", "Si", "Si", "Si", "Si", "Si", "Si", "Si", "Si", "Si", "Si", "Ge", "Si", "Si", "Si", "Si", "Si", "Ge", "Ge", "Si", "Si", "Si", "Ge", "Si", "Si", "Si", "Si", "Ge", "Si", "Ge", "Si", "Si", "Si", "Si", "Si", "Si", "Si", "Si", "Si", "Si", "Si", "Si", "Si", "Ge", "Si", "Si", "Ge", "Si", "Si", "Si", "Si", "Si", "Si", "Si", "Ge", "Si", "Si", "Ge", "Si", "Ge", "Ge", "Si", "Si", "Si", "Ge", "Ge", "Si", "Ge", "Ge", "Ge", "Si", "Ge", "Ge", "Ge", "Si", "Ge", "Si", "Si", "Ge", "Si", "Si", "Si", "Si", "Si", "Si", "Si", "Ge", "Si", "Si", "Ge", "Si", "Ge", "Ge", "Si", "Si", "Si", "Ge", "Ge", "Si", "Ge", "Ge", "Ge", "Si", "Ge", "Ge", "Ge", "Si", "Ge"], "positions_A": [[7.681, 10.885, 0.963], [7.681, 1.372, 2.895], [1.897, 2.742, 2.9], [1.909, 4.071, 0.967], [7.674, 0.016, 4.811], [7.652, 1.346, 6.781], [1.944, 2.746, 6.778], [1.921, 4.108, 4.814], [7.68, 5.417, 0.99], [7.655, 6.763, 2.907], [1.923, 8.123, 2.873], [1.91, 9.529, 0.947], [7.673, 5.443, 4.854], [7.682, 6.776, 6.796], [1.916, 8.127, 6.811], [1.922, 9.51, 4.868], [3.842, 10.843, 0.97], [3.841, 1.366, 2.914], [5.784, 2.743, 2.912], [5.773, 4.068, 0.973], [3.851, 0.02, 4.875], [3.869, 1.351, 6.793], [5.739, 2.744, 6.788], [5.76, 4.079, 4.852], [3.843, 5.398, 0.997], [3.868, 6.755, 2.902], [5.759, 8.127, 2.865], [5.772, 9.514, 0.965], [3.849, 5.446, 4.848], [3.841, 6.778, 6.794], [5.766, 8.125, 6.805], [5.761, 9.479, 4.834], [7.675, 10.848, 8.743], [7.681, 1.365, 10.654], [1.897, 2.741, 10.653], [1.919, 4.098, 8.742], [7.675, 0.022, 12.578], [7.655, 1.345, 14.549], [1.937, 2.753, 14.534], [1.918, 4.103, 12.565], [7.674, 5.43, 8.723], [7.654, 6.766, 10.655], [1.926, 8.128, 10.638], [1.92, 9.514, 8.699], [7.676, 5.44, 12.599], [7.683, 6.76, 14.55], [1.91, 8.125, 14.574], [1.919, 9.514, 12.635], [3.849, 10.848, 8.699], [3.841, 1.362, 10.655], [5.784, 2.741, 10.66], [5.762, 4.073, 8.722], [3.849, 0.024, 12.626], [3.867, 1.375, 14.53], [5.747, 2.746, 14.54], [5.763, 4.079, 12.601], [3.848, 5.427, 8.722], [3.87, 6.762, 10.643], [5.757, 8.129, 10.631], [5.762, 9.488, 8.72], [3.846, 5.439, 12.577], [3.839, 6.788, 14.507], [5.771, 8.105, 14.538], [5.764, 9.487, 12.593], [0.015, -0.004, 16.518], [7.667, 1.323, 18.459], [1.905, 2.729, 18.464], [1.895, 4.09, 16.504], [7.674, 0.068, 20.444], [0.001, 1.356, 22.41], [1.875, 2.75, 22.404], [1.882, 4.055, 20.453], [7.669, 5.427, 16.492], [7.664, 6.736, 18.449], [1.874, 8.162, 18.44], [1.896, 9.499, 16.475], [0.021, 5.439, 20.403], [0.003, 6.762, 22.399], [1.903, 8.182, 22.423], [1.88, 9.52, 20.453], [3.828, 0.014, 16.488], [3.858, 1.379, 18.438], [5.778, 2.697, 18.424], [5.786, 4.04, 16.492], [3.85, 0.038, 20.398], [3.839, 1.41, 22.4], [5.805, 2.727, 22.423], [5.801, 4.028, 20.42], [3.852, 5.42, 16.463], [3.857, 6.797, 18.454], [5.804, 8.127, 18.478], [5.791, 9.457, 16.504], [3.818, 5.409, 20.432], [3.838, 6.819, 22.402], [5.779, 8.157, 22.4], [5.803, 9.489, 20.433], [0.021, 0.034, 24.359], [7.667, 1.33, 26.322], [1.906, 2.731, 26.334], [1.884, 4.062, 24.349], [7.672, 0.062, 28.3], [-0.001, 1.357, 30.266], [1.884, 2.744, 30.269], [1.885, 4.061, 28.323], [7.675, 5.415, 24.38], [7.666, 6.733, 26.322], [1.872, 8.158, 26.296], [1.885, 9.515, 24.342], [0.018, 5.442, 28.28], [0.001, 6.779, 30.267], [1.91, 8.184, 30.28], [1.884, 9.517, 28.308], [3.822, 0.008, 24.383], [3.858, 1.384, 26.319], [5.779, 2.699, 26.298], [5.798, 4.036, 24.364], [3.852, 0.036, 28.27], [3.84, 1.385, 30.287], [5.796, 2.726, 30.292], [5.798, 4.03, 28.293], [3.847, 5.39, 24.36], [3.856, 6.791, 26.335], [5.806, 8.125, 26.334], [5.802, 9.482, 24.371], [3.822, 5.418, 28.327], [3.84, 6.81, 30.315], [5.773, 8.177, 30.287], [5.8, 9.481, 28.297]]}, "run_times": ["r²SCAN+rVV10 relaxation of a strained layer in VASP, 2 runs (32 atoms): 1,032 to 1,035 s each on 16 vCPUs (AMD EPYC, Intel Xeon).", "r²SCAN and HSE06 levels of a strained layer in VASP, 2 runs (32 atoms): 1,089 to 1,593 s each on 16 vCPUs (AMD EPYC).", "r²SCAN levels of a strained layer, without and with spin–orbit coupling, in VASP, 2 runs (32 atoms): 303 to 510 s each on 16 vCPUs (Intel Xeon).", "r²SCAN relaxation of the superlattice in VASP (128 atoms): 1,172 s on 60 vCPUs (AMD EPYC)."]}